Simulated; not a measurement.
{"formula": "Hg2As3Br", "space_group": "C2/c", "property": "point defect", "of": {"defect": "F on Br's site"}, "method": {"name": "r²SCAN+rVV10 supercell at one k-point, searched from several starting structures in PBEsol, corrected for its size, and set against HSE06's band edges", "program": "VASP 6.6.1, with our DFT code for the band edges and the permittivity, and pydefect 0.10.1 for the correction"}, "notes": ["Charges from +2 to −2 were calculated, in a supercell of 48 atoms whose images lie 10.6 Å apart. There, at one mean-value k-point, away from Γ, VASP relaxed 17 defect structures with PBEsol, and then, with r²SCAN+rVV10, the best at each charge that the defect held. A relaxation stops, often at its first step in the second functional, once it is predicted to gain under 4 meV more in the first or 8 meV in the second, and that gain is counted. One that runs out of steps may have up to 50 meV left. The size correction (after Kumagai and Oba) uses a static permittivity of 18 to 21 by axis.", "An electron that might trap itself beside it wasn't sought. Only the nearest neighbours are listed, so longer bonds may be left out.", "The remaining notes are on the crystal's structure and ground state.", "Without spin–orbit coupling, a narrow gap in r²SCAN+rVV10 of a compound of Sb, Te, Hg or Tl can be too wide as well as too narrow."], "caution": "Some of these results are doubtful; see the notes after them.", "structure": {"cell": {"a": 8.121, "b": 9.32, "c": 8.171, "beta": 99.25}, "sites": [["Hg", "8f", 0.2213, 0.1321, 0.1538], ["As", "4e", 0, 0.295, 0.25], ["As", "8f", 0.1292, 0.4387, 0.4855], ["Br", "4e", 0, 0.8653, 0.25]], "relaxed_in": "r²SCAN+rVV10", "starting_structure": "a calculated one from the Materials Project"}, "values": {"stable_charges": null, "transition_levels": null, "formation_energy_with_fermi_level_at_valence_band_top_eV": null, "formation_energy_with_fermi_level_in_mid_gap_eV": null}, "ground_state": {"method": "r²SCAN+rVV10", "program": "our DFT code", "energy_above_hull_meV_per_atom": 0, "magnetic_order": "none"}, "notes_on_the_results": {"notes": ["The band edges are HSE06's, by our DFT code, 1.5 eV apart. Aligned by the mean electrostatic potential, HSE06's valence-band top lies 0.14 eV below r²SCAN+rVV10's, and its conduction-band bottom 0.16 eV above r²SCAN+rVV10's, whose gap is 1.16 eV with the supercell's settings. These values leave out spin–orbit coupling, which hardly changes the ground state's gap. Unless it is said below, a deep level stays put while those edges move, so its depth changes by that edge's shift.", "The defect's levels aren't settled, since at a charge of +2 the whole cell rearranged. Started from the same rearrangement, the perfect supercell gains nothing that matters in PBEsol, so the rearrangement is the defect's own, and reaches too far for this cell.", "The study goes on without counting those runs of the defect, so none of the numbers below is settled. That leaves no calculated state at a charge of +2, though one there may be stable. It may lie far lower, so any formation energy below may be far too high, and any charge beyond those that were calculated is a guess. As the Fermi level rises through the gap, the defect's charge goes from 0 to −2. (0/−2) isn't settled: at a charge of −1, its hole might trap itself in so polar a crystal, and no distortion that would trap it was calculated. Whatever that state's energy, the charges 0 and −2 cross 1.36 eV above the valence-band top and 0.10 eV below the conduction-band bottom. The charge of 0 may not be stable at all, since the state at a charge of −1 may lie lower.", "At a charge of 0, it has 3 Hg at 2.46 to 3.35 Å and 2 As at 3.28 to 3.60 Å, where Br had 6 Hg at 3.15 to 3.49 Å and 2 As at 3.81 Å (of which 3 Hg are now 3.57 to 3.86 Å away), and lies 0.6 Å off the site. At a charge of −2, it has 4 Hg at 2.52 to 2.78 Å and 2 As at 2.81 to 3.95 Å, where Br had 6 Hg at 3.15 to 3.49 Å and 2 As at 3.81 Å (of which 2 Hg are now 3.85 to 4.69 Å away and 1 As is now 4.05 Å away), and lies 1.3 Å off the site, and one Hg atom has moved 1.9 Å towards the defect's site.", "Formation energy, not settled: 0.69 eV with the Fermi level in mid-gap (0.69 eV at the valence-band top and 0.49 eV at the conduction-band bottom), under the conditions of growth that favour the defect most, with chemical potentials, counted from the elements at 0 K, of −3.06 eV for F and −1.25 eV for Br, in equilibrium with elemental As, elemental Hg and solid AsF₃ from the Materials Project.", "At a charge of +2 at least one starting structure didn't settle, or rearranged the whole cell, and is left out.", "These further numbers aren't settled. A state at a charge of +2 isn't counted, since the whole cell rearranged. If it is counted, then by r²SCAN+rVV10's own states, at +2, 0 and −2, the uncounted state at a charge of +2 misses being stable by 1.13 eV. A carrier in a wide orbital is counted from its band edge there, and moves with it from r²SCAN to HSE06. The energy of so spread a hole depends on the cell. At its one k-point, the perfect crystal's highest filled level lies 0.13 eV below the valence-band top. With a calculated band mass of 0.71 free-electron masses, a hydrogen-like model would bind the hole at a charge of −1 by roughly 0.1 eV.", "The remaining notes are on the crystal's structure and ground state.", "Learned potentials relaxed some other structures of this formula and put them higher, and DFT didn't calculate them, so one may still be lower."], "on_the_method": {"known_error": "This sort of defect wasn't checked systematically, but donors' levels deeper than 0.1 eV were 0.4 eV from measured ones on average, and anion vacancies' 0.6 eV; formation energies were 0.5 eV off for Schottky and Frenkel pairs, nearly all in halides, and a like calculation of neutral oxygen vacancies was 0.8 eV off."}}, "run_times": {"this_property": ["Our DFT code, r²SCAN single point, 2 runs (12 atoms): 11 s (32 k-points) and 27 s (147 k-points) on 4 vCPUs (AMD EPYC).", "Our DFT code, r²SCAN single point with band energies, 3 runs (12 atoms, 32 k-points): from 8 s (bands at 55 k-points) to 11 s (bands at 72 k-points) on 16 vCPUs (AMD EPYC), summing to 28 s.", "Our DFT code, HSE06 single point with band energies (12 atoms, 63 k-points, bands at 8 k-points): 3.6 min on 16 vCPUs (AMD EPYC).", "Our DFT code, r²SCAN single point with band energies (12 atoms, 75 k-points, bands at 4 k-points): 18 s on 4 vCPUs (Intel Xeon).", "Our DFT code, r²SCAN DFPT Γ-point phonons, permittivity and Born charges with their ground state (12 atoms, 75 k-points, further k-points of its own for the field's response): 3.1 min on 16 vCPUs (Intel Xeon).", "pydefect, finite-size charge corrections, 15 runs: 2 to 3 s each on 4 vCPUs, summing to 32 s.", "Its runs, timed or not, include those on the perfect crystal, and any on an element, but not those behind its hull of competing phases."]}}